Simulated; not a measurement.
{"formula": "Ni3Si", "space_group": "I4/mmm", "property": "plasma frequency and Fermi velocity", "method": {"name": "r²SCAN", "program": "The DFT code and BoltzTraP2 26.3.1", "known_error": "In our tests on 28 metals, its plasma frequencies missed the measured ones by 13% in the median and were mostly too high, most of all in the magnets Fe and FeSn, at 1.7 and 2.6 times the measured."}, "notes": ["BoltzTraP2 interpolated the bands from 399 irreducible k-points. The sums over the Fermi surface are at 300 K, without spin–orbit coupling. The plasma frequency is Drude's, unscreened. All electrons are taken to have one mean free path λ, which isn't calculated. Correlations that make electrons heavier are left out."], "values": {"plasma_frequency_eV": 5.31, "rms_fermi_velocity_1e5_m_per_s": 4.78, "resistivity_times_mean_free_path_1e-16_ohm_m2": 8.64, "lowest_plasma_frequency_eV": 4.36, "highest_plasma_frequency_eV": 6.82, "resistivity_times_mean_free_path_along_best_axis_1e-16_ohm_m2": 5.27, "resistivity_times_mean_free_path_along_worst_axis_1e-16_ohm_m2": 12.7}, "structure": {"cell": {"a": 3.545, "c": 6.647}, "sites": [["Ni", "2a", 0, 0, 0], ["Ni", "4d", 0, 0.5, 0.25], ["Si", "2b", 0, 0, 0.5]], "relaxed_in": "r²SCAN", "starting_structure": "a calculated one from the Alexandria database"}, "ground_state": {"method": "r²SCAN", "program": "dft", "energy_above_hull_meV_per_atom": 47, "magnetic_order": "none"}, "notes_on_the_results": {"notes": ["The plasma frequency is 4.36 eV in the ab plane and 6.82 along c, with a root mean square of 5.31. On their own k-mesh, these sums have 0.49 states per eV and atom at the Fermi level.", "The resistivity times λ is 12.7 × 10⁻¹⁶ Ω m² in the ab plane and 5.27 along c, with a harmonic mean of 8.64.", "The remaining notes are on the crystal's structure and ground state.", "The crystal lies 47 meV per atom above another structure of this formula, one from the Materials Project in space group Pm-3m."]}, "run_times": {"this_property": ["r²SCAN single point with band energies, 3 runs (4 atoms, 1,024 k-points): from 9 s (bands at 180 k-points) to 12 s (bands at 320 k-points) on 4 vCPUs (AMD EPYC), summing to 32 s.", "BoltzTraP2, band interpolation and Boltzmann transport, 2 runs (4 atoms, 4 bands): 13 s (180 irreducible k-points) and 16 s (399 irreducible k-points) on 4 vCPUs (AMD EPYC).", "Together these used 4.1 vCPU-minutes."]}}